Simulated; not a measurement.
{"formula": "BaCaMgF6", "space_group": "P-31c", "property": "relaxed structure and formation energy", "method": {"name": "r²SCAN", "program": "dft", "known_error": "On oxides and halides in our tests, it missed measured formation enthalpies by 0.07 eV per atom and volumes by 1% on average. Its competing phases and elements may have used any of our builds. Put on one zero, their energies agreed within 0.13 meV per atom in nine of ten, but about one magnetic run in fifty ended in another state."}, "notes": ["A learned potential took the relaxation's first steps, and DFT finished it. No distortion of lower symmetry was looked for, except any that an order of spins or orbitals brings, so the crystal may be unstable against one.", "The hull is built from a list of measured and predicted phases of these elements, in the same method. Most of those were relaxed by a learned potential and then loosely by DFT, which in a few left the potential's cell as it was.", "The formation energy is relative to bcc Ba, fcc Ca, hcp Mg and F₂ molecules.", "Our list of phases has no other structure of this formula, so none was compared.", "The gap of a halide in r²SCAN is typically 25 to 35% too narrow, by our tests."], "values": {"formation_energy_eV_per_atom": -4.02, "energy_above_hull_meV_per_atom": 76, "cohesive_energy_eV_per_atom": 5.25, "band_gap_eV": 7.53, "gap_is_direct": true, "least_direct_gap_eV": 7.53, "density_g_per_cm3": 3.5, "volume_Å3_per_atom": 16.66, "magnetic_order": "none", "dimensions_of_bonding": 3, "is_polar": false, "nearest_neighbours_Å": {"Mg–F": 2.0, "Ca–F": 2.24, "Ba–F": 2.62}, "neighbours": {"Ba": "6 F at 2.62 Å [BaF₆ octahedron]", "Ca": "6 F at 2.24 Å [CaF₆ octahedron, angles 74 to 97°]", "Mg": "6 F at 2.00 Å [MgF₆ octahedron, angles 85 to 92°]", "F": "1 Mg at 2.00 Å, 1 Ca at 2.24 Å and 1 Ba at 2.62 Å"}, "shortest_distances_of_other_pairs_Å": {"Ca–Mg": 3.26}, "lowest_mixture_of_other_formulas": [{"formula": "Ba2Mg3F10", "space_group": "C2/m", "share_of_atoms": 0.556, "formation_energy_eV_per_atom": -3.988, "structure_is_from": "the Materials Project"}, {"formula": "CaF2", "space_group": "Fm-3m", "share_of_atoms": 0.333, "formation_energy_eV_per_atom": -4.245, "structure_is_from": "the Materials Project"}, {"formula": "BaF2", "space_group": "Fm-3m", "share_of_atoms": 0.111, "formation_energy_eV_per_atom": -4.183, "structure_is_from": "the Materials Project"}], "energy_above_that_mixture_meV_per_atom": 76}, "structure": {"cell": {"a": 5.649, "c": 10.852}, "sites": [["Ba", "2b", 0, 0, 0], ["Ca", "2c", "1/3", "2/3", 0.25], ["Mg", "2d", "2/3", "1/3", 0.25], ["F", "12i", 0.0322, 0.3843, 0.6464]], "relaxed_in": "r²SCAN", "before_relaxation": {"source": "a calculated one from the Alexandria database", "space_group": "P-31c", "cell": {"a": 5.729, "c": 10.958}, "sites": [["Ba", "2b", 0, 0, 0], ["Ca", "2c", "1/3", "2/3", 0.25], ["Mg", "2d", "2/3", "1/3", 0.25], ["F", "12i", 0.0311, 0.3835, 0.6463]]}}, "notes_on_the_results": {"notes": ["Through its 6 F, Ba shares corners with 6 Ca and 6 Mg. Through its 6 F, Ca shares edges with 3 Mg, and corners with 6 Ba. Through its 6 F, Mg shares edges with 3 Ca, and corners with 6 Ba.", "No moments survive from a start with parallel spins.", "The band gap is direct, at Γ."]}, "run_times": {"relaxation_and_ground_state": ["The learned potential PET-MAD, first guess at the structure, which DFT may not use (18 atoms): 15 s on 4 vCPUs (AMD EPYC).", "r²SCAN single point, 2 runs (18 atoms): 12 s (48 k-points, spin-polarised) and 17 s (196 k-points) on 4 vCPUs (AMD EPYC).", "r²SCAN relaxation (18 atoms, 48 k-points, 4 steps): 13 s on 4 vCPUs (AMD EPYC).", "r²SCAN single point with band energies, 2 runs (18 atoms, 48 k-points): 8 s (bands at 3 k-points) and 15 s (bands at 35 k-points) on 4 vCPUs (AMD EPYC).", "Together these used 5.3 vCPU-minutes."]}}